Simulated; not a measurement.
{"material": "amorphous SiO₂/largely crystalline HfO₂ with an oxide layer of In, at 10.9×10¹⁴ cations/cm²", "family": "thinner and thicker dipole layers between amorphous silica and largely crystalline hafnia", "design": {"dopant": "In", "codopant": null, "share": 50, "cations": 12}, "added_cations_1e14_per_cm2": {"In": 10.88}, "method": "Learned potentials made this structure. NEP89 quenched the two films, and PET-MAD relaxed them, and then, with every mass set to 25 u, melted the middle of the stack at 5000 K, held it at 3200 K for 4.5 ps, cooled it to 1400 K in 9 ps and then to 100 K, and relaxed it. r²SCAN at 500 eV (PAW, Γ point, dipole correction) then relaxed it for up to 12 steps, towards 0.12 eV/Å. Atoms tagged 0 stayed where the potentials put them, and those tagged 2 moved as one body. The undoped stacks' and crystalline oxides' values were calculated beforehand in the DFT code, with the same PAW files. A threshold shift is the vacuum step of a blank, which is the same stack with a layer of HfO₂, less this stack's. The blank's layer has as many cations as this one. What HSE06 adds to the blank is taken from a blank with eight. No cell was tested for whether bonds still join the silica to the hafnia.", "check_against_measurements": "At this dose the method failed its check. With La, Al and Y, mean shifts from the blank were 0.37 V off, where predicting no shift gives 0.29, though the three came out in the measured order. From the stack with no layer, which wasn't the check's zero, they were 0.20 V off. The measured values were interpolated or scaled from other doses, and the other elements and quantities are unchecked at this one. No measured shift was compared for In.", "limits": "There is no silicon channel, gate metal or fixed charge, and the layer was put at the interface by hand. The potentials have no explicit long-range electrostatics. PET-MAD's energies favour large dipoles more than r²SCAN's do, so it probably exaggerates differences between layers. The slab's free faces can set its gap. The melt's height is fixed by an assumed volume for each oxide, which the added thickness mostly repeats.", "note": "This is one small glass. Its step scatters from glass to glass by 0.6 to 1.2 V, depending on the layer, so only the mean of many is a prediction. A state's shares are as the DFT code divides it among the atoms, and another division would give other shares.", "zero_of_the_shifts": "The blank only adds HfO₂ to HfO₂, which should shift nothing, yet its vacuum step lies 0.41 ± 0.05 V from that of the stack with no layer, for an unknown cause. So the zero of these shifts is unsure by about that much, and those from the blank were mostly more negative than the measured ones. This layer's mean shift is negative from the blank and positive from the stack with no layer, so the calculation doesn't show which way it moves a threshold.", "threshold_shift_of_all_cells_V": {"mean": -0.212, "standard_error": 0.07, "cells": 126, "mean_from_the_stack_with_no_layer": 0.197}, "r2SCAN": {"vacuum_step_hafnia_less_silica_eV": -1.087, "slab_gap_eV": 2.44, "highest_filled_state_shares": {"O": 0.95, "Si": 0.03, "Hf": 0.0, "In": 0.02}, "lowest_empty_state_shares": {"O": 0.55, "Si": 0.04, "Hf": 0.03, "In": 0.38}, "threshold_shift_V": -0.024, "largest_force_left_eV_per_angstrom": 3.695, "dopants": {"In": {"effective_coordination_number": 5.07, "oxygen_bond_angstrom": 2.156, "share_of_its_oxygens_on_Si": 0.34, "share_of_its_oxygens_on_Hf": 0.59}}, "Si_O_Si_bridges": 41, "oxygens_on_one_Si": 14, "O_O_bonds": 0}, "structure_from_the_learned_potentials": {"cell_angstrom": [10.5, 10.5, 30.0], "elements": "O O O Si O Si Si Si O O O O O O Si O Si Si O O O O O O Si O Si O O Si Si Si O Si O O O Si Si O O O O O O O O Si O O O Si O Si O O O O O O Si O Si O Si O Si O Si O Si O O O O O O O Hf O O O O O O Hf Hf Hf O Hf O Hf O O Hf O O O O O O O O O O Hf O O Hf O O O O Hf O Hf Hf O O O O Hf O Hf O O Hf O O O Hf Hf O O Hf Hf Hf Hf O Hf Hf O O Hf In O In O O O O O O In O In O O O In O O In In In O In O O In O In In O", "tags": "101000111111111001111000110001010101111100111011101011100000001001110000112112112122122211111222121211211222112211112222212112211111212222212221111111111111111111111111111111", "positions_angstrom": [[7.082, 7.366, 11.112], [4.009, 0.845, 5.653], [8.137, 8.937, 15.115], [4.506, 9.771, 5.768], [3.148, 3.468, 6.121], [2.521, 4.906, 6.717], [4.329, 6.345, 8.839], [9.259, 2.973, 9.154], [4.209, 2.177, 12.809], [0.322, 4.089, 12.461], [9.452, 7.758, 12.488], [7.589, 4.053, 16.632], [1.299, 5.378, 10.371], [6.884, 6.423, 15.471], [5.656, 2.323, 13.494], [4.399, 2.02, 8.013], [7.486, 9.611, 5.96], [4.784, 1.184, 9.429], [1.129, 7.18, 15.102], [3.557, 0.949, 10.49], [3.258, 0.354, 17.922], [7.993, 0.663, 5.818], [10.472, 0.589, 6.203], [8.596, 8.468, 5.545], [4.199, 0.71, 16.642], [7.548, 5.422, 12.728], [9.773, 7.464, 6.101], [3.448, 8.718, 5.057], [9.188, 4.302, 8.231], [3.009, 1.792, 11.797], [3.411, 1.947, 6.716], [3.638, 6.494, 13.273], [0.634, 7.739, 5.212], [0.858, 1.028, 13.985], [2.069, 1.305, 7.374], [9.87, 0.984, 13.429], [4.982, 6.24, 12.411], [8.343, 8.397, 11.497], [0.999, 3.895, 11.041], [8.159, 3.12, 10.288], [2.666, 6.396, 6.009], [0.243, 10.16, 8.598], [9.059, 8.642, 10.012], [3.453, 6.931, 9.982], [2.452, 3.179, 11.18], [9.349, 5.873, 6.028], [5.591, 10.226, 9.387], [1.938, 6.808, 10.709], [1.09, 7.962, 9.964], [8.902, 1.745, 8.097], [5.726, 2.31, 10.056], [9.834, 4.478, 6.742], [6.129, 4.88, 10.556], [6.676, 3.319, 10.825], [0.183, 2.992, 9.926], [1.863, 9.152, 6.897], [10.144, 7.732, 7.678], [6.03, 9.548, 5.187], [9.42, 3.087, 5.937], [0.948, 4.583, 6.891], [9.185, 1.55, 6.496], [3.348, 5.159, 8.074], [6.462, 6.026, 11.754], [7.209, 9.273, 7.522], [2.166, 7.961, 5.783], [7.653, 9.707, 12.084], [10.36, 8.616, 9.078], [3.096, 5.155, 14.067], [1.078, 0.036, 7.258], [4.611, 9.432, 7.366], [5.838, 8.989, 8.32], [5.655, 7.423, 8.709], [0.631, 4.426, 21.234], [3.232, 5.952, 19.147], [1.701, 4.391, 24.891], [5.598, 1.137, 17.356], [0.598, 9.596, 19.461], [4.14, 0.882, 24.94], [7.322, 2.258, 17.378], [5.789, 4.397, 21.255], [1.736, 2.645, 22.934], [10.077, 7.931, 17.298], [1.7, 0.891, 24.887], [6.953, 7.886, 24.891], [5.038, 4.681, 17.422], [5.578, 4.385, 23.417], [0.329, 4.388, 23.415], [8.246, 6.134, 24.515], [0.586, 7.788, 21.259], [4.535, 4.42, 19.593], [8.327, 0.837, 20.87], [1.942, 6.132, 20.766], [5.765, 6.188, 19.315], [4.143, 4.384, 24.941], [5.577, 0.884, 23.418], [9.39, 0.887, 24.943], [3.469, 2.059, 16.039], [1.738, 9.636, 22.933], [3.413, 2.767, 19.202], [9.393, 4.386, 24.941], [0.576, 1.014, 21.24], [8.599, 2.518, 18.953], [9.709, 2.639, 23.125], [1.041, 2.4, 14.905], [0.1, 0.863, 17.542], [8.244, 9.634, 24.516], [9.714, 9.639, 23.127], [4.461, 2.634, 23.128], [4.636, 1.03, 19.438], [3.12, 4.414, 21.116], [6.988, 6.137, 22.932], [9.712, 6.137, 23.122], [2.914, 7.883, 17.332], [4.344, 7.78, 18.822], [5.856, 7.772, 21.361], [7.276, 2.588, 20.853], [8.243, 2.636, 24.518], [4.462, 9.633, 23.125], [6.989, 9.631, 22.934], [6.952, 4.388, 24.888], [1.702, 7.885, 24.885], [6.739, 5.856, 17.439], [1.739, 6.133, 22.929], [9.827, 7.992, 19.367], [5.274, 9.575, 19.384], [4.463, 6.134, 23.125], [0.327, 0.89, 23.418], [3.062, 0.791, 20.752], [6.032, 2.719, 19.236], [5.796, 7.727, 17.345], [1.928, 9.625, 20.906], [1.997, 2.706, 20.778], [9.394, 7.884, 24.938], [6.205, 0.975, 14.129], [0.33, 7.885, 23.413], [5.581, 7.883, 23.418], [2.994, 6.133, 24.513], [2.992, 2.636, 24.516], [4.142, 7.883, 24.942], [7.15, 6.192, 20.832], [2.994, 9.633, 24.515], [6.986, 2.634, 22.935], [6.95, 0.885, 24.888], [9.908, 0.872, 19.507], [9.583, 7.357, 14.473], [1.848, 4.463, 16.484], [1.528, 2.256, 17.054], [9.59, 5.318, 14.937], [4.383, 9.926, 15.654], [8.303, 5.946, 18.819], [0.546, 6.164, 19.139], [8.211, 1.052, 16.155], [0.72, 2.79, 19.145], [3.951, 4.12, 15.756], [6.713, 2.882, 12.379], [0.933, 4.482, 14.379], [1.151, 10.238, 14.971], [8.296, 4.37, 20.988], [8.35, 7.858, 20.704], [8.069, 0.22, 13.808], [3.054, 8.058, 20.484], [8.662, 9.762, 18.799], [9.373, 9.874, 16.723], [1.313, 6.498, 17.136], [7.609, 4.649, 14.572], [2.404, 6.972, 12.264], [5.945, 8.35, 15.373], [1.907, 1.017, 12.696], [4.061, 7.672, 14.336], [2.545, 8.779, 15.407], [5.666, 3.546, 14.603], [9.765, 4.407, 19.519], [6.998, 9.574, 20.743], [5.758, 1.033, 21.236]]}, "structure_after_r2SCAN": {"cell_angstrom": [10.5, 10.5, 30.0], "elements": "O O O Si O Si Si Si O O O O O O Si O Si Si O O O O O O Si O Si O O Si Si Si O Si O O O Si Si O O O O O O O O Si O O O Si O Si O O O O O O Si O Si O Si O Si O Si O Si O O O O O O O Hf O O O O O O Hf Hf Hf O Hf O Hf O O Hf O O O O O O O O O O Hf O O Hf O O O O Hf O Hf Hf O O O O Hf O Hf O O Hf O O O Hf Hf O O Hf Hf Hf Hf O Hf Hf O O Hf In O In O O O O O O In O In O O O In O O In In In O In O O In O In In O", "tags": "101000111111111001111000110001010101111100111011101011100000001001110000112112112122122211111222121211211222112211112222212112211111212222212221111111111111111111111111111111", "positions_angstrom": [[6.877, 7.502, 11.053], [4.009, 0.845, 5.653], [7.681, 9.273, 14.715], [4.506, 9.771, 5.768], [3.148, 3.468, 6.121], [2.521, 4.906, 6.717], [4.48, 6.126, 8.985], [9.122, 2.989, 9.141], [3.991, 2.384, 12.671], [0.158, 4.289, 12.217], [9.038, 7.798, 12.523], [7.3, 4.497, 16.23], [1.206, 5.406, 10.081], [6.524, 6.704, 14.862], [5.427, 2.163, 13.352], [4.399, 2.02, 8.013], [7.486, 9.611, 5.96], [4.765, 1.229, 9.427], [0.869, 7.199, 14.873], [3.495, 0.984, 10.447], [2.66, 0.734, 17.372], [7.993, 0.663, 5.818], [10.472, 0.589, 6.203], [8.596, 8.468, 5.545], [3.702, 0.936, 16.132], [6.925, 4.829, 11.888], [9.773, 7.464, 6.101], [3.448, 8.718, 5.057], [9.188, 4.302, 8.231], [2.843, 1.887, 11.64], [3.411, 1.947, 6.716], [3.358, 6.644, 13.049], [0.634, 7.739, 5.212], [0.496, 1.22, 13.651], [2.069, 1.305, 7.374], [9.581, 1.238, 12.926], [4.739, 6.386, 12.242], [8.199, 8.487, 11.341], [0.883, 3.984, 10.847], [7.915, 3.38, 10.128], [2.666, 6.396, 6.009], [0.243, 10.16, 8.598], [9.014, 8.494, 9.924], [3.424, 6.915, 9.876], [2.325, 3.26, 10.986], [9.349, 5.873, 6.028], [5.596, 10.293, 9.364], [1.896, 6.81, 10.461], [1.086, 8.035, 9.853], [8.902, 1.745, 8.097], [5.551, 2.485, 10.082], [9.834, 4.478, 6.742], [5.474, 5.138, 10.003], [6.513, 3.506, 10.858], [0.005, 2.936, 9.952], [1.863, 9.152, 6.897], [10.144, 7.732, 7.678], [6.03, 9.548, 5.187], [9.42, 3.087, 5.937], [0.948, 4.583, 6.891], [9.185, 1.55, 6.496], [3.348, 5.159, 8.074], [6.038, 6.18, 11.335], [7.209, 9.273, 7.522], [2.166, 7.961, 5.783], [7.58, 9.93, 11.573], [10.332, 8.629, 9.028], [2.888, 5.255, 13.756], [1.078, 0.036, 7.258], [4.611, 9.432, 7.366], [5.838, 8.989, 8.32], [5.655, 7.423, 8.709], [0.045, 4.772, 20.661], [2.704, 6.24, 18.561], [1.106, 4.732, 24.306], [5.083, 1.389, 16.864], [0.027, 9.901, 18.881], [3.545, 1.223, 24.356], [6.739, 2.661, 16.724], [5.228, 4.712, 20.701], [1.142, 2.986, 22.349], [9.51, 8.275, 16.662], [1.105, 1.232, 24.302], [6.358, 8.227, 24.307], [4.657, 4.954, 16.897], [4.983, 4.727, 22.833], [-0.265, 4.729, 22.83], [7.651, 6.476, 23.93], [0.019, 8.103, 20.671], [4.011, 4.713, 19.043], [7.747, 1.193, 20.341], [1.384, 6.463, 20.234], [5.282, 6.439, 18.761], [3.548, 4.725, 24.357], [4.983, 1.225, 22.834], [8.796, 1.228, 24.358], [3.073, 2.225, 15.388], [1.144, 9.977, 22.348], [2.816, 3.101, 18.59], [8.799, 4.727, 24.356], [0.001, 1.33, 20.675], [7.987, 2.819, 18.378], [9.114, 2.98, 22.54], [0.598, 2.565, 14.597], [-0.448, 1.213, 17.061], [7.649, 9.975, 23.932], [9.119, 9.98, 22.543], [3.866, 2.975, 22.543], [4.081, 1.387, 18.909], [2.557, 4.73, 20.543], [6.393, 6.478, 22.347], [9.117, 6.478, 22.537], [2.528, 8.27, 16.995], [3.99, 8.116, 18.431], [5.256, 8.11, 20.687], [6.698, 2.948, 20.276], [7.648, 2.977, 23.933], [3.868, 9.974, 22.54], [6.394, 9.972, 22.349], [6.358, 4.729, 24.303], [1.107, 8.226, 24.3], [6.305, 6.209, 16.881], [1.144, 6.474, 22.344], [9.245, 8.283, 18.759], [4.742, 9.954, 18.83], [3.868, 6.475, 22.54], [-0.268, 1.231, 22.833], [2.476, 1.116, 20.166], [5.429, 3.063, 18.683], [5.389, 8.052, 16.836], [1.355, 9.926, 20.317], [1.418, 3.032, 20.232], [8.799, 8.226, 24.353], [5.772, 0.657, 13.728], [-0.265, 8.226, 22.828], [4.986, 8.225, 22.833], [2.399, 6.474, 23.929], [2.398, 2.977, 23.931], [3.548, 8.224, 24.357], [6.645, 6.539, 20.279], [2.399, 9.974, 23.931], [6.391, 2.976, 22.35], [6.355, 1.226, 24.303], [9.322, 1.197, 18.974], [9.245, 7.583, 14.545], [1.566, 4.574, 16.117], [1.164, 2.444, 16.69], [9.229, 5.479, 14.494], [3.86, 10.125, 15.224], [7.845, 6.42, 18.29], [0.038, 6.482, 18.572], [7.734, 1.508, 15.574], [0.132, 3.098, 18.642], [3.666, 4.175, 15.31], [6.597, 2.647, 12.306], [0.63, 4.706, 14.122], [0.619, 10.367, 14.608], [7.736, 4.719, 20.362], [7.822, 8.208, 20.185], [7.803, 0.429, 13.305], [2.505, 8.349, 19.957], [8.082, 10.064, 18.272], [8.858, 10.284, 16.217], [1.283, 6.57, 16.86], [7.33, 4.877, 14.088], [2.136, 7.022, 12.053], [5.562, 8.764, 14.878], [1.704, 1.148, 12.517], [3.703, 7.865, 14.05], [2.086, 8.96, 15.042], [5.615, 3.278, 14.581], [9.214, 4.722, 18.893], [6.494, 9.928, 20.177], [5.174, 1.394, 20.67]]}, "run_times": ["melt and quench of 2 cells with the learned potential PET-MAD, 64 runs (174 atoms): 3,226 to 5,689 s each on 4 vCPUs (AMD EPYC, Intel Xeon).", "r²SCAN relaxation, 127 runs (174 atoms): 132 to 1,174 s each on 16 vCPUs (AMD EPYC, Intel Xeon).", "HSE06 single point, 4 runs (174 atoms): 539 to 1,012 s each on 16 vCPUs (AMD EPYC, Intel Xeon)."]}